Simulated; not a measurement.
{"formula": "SnGeTe2", "space_group": "R3m", "property": "point defect", "of": {"defect": "Te on Sn's site"}, "method": {"name": "HSE06 supercell at one k-point, with the atoms held where r²SCAN+rVV10 left them after a search in PBEsol, and corrected for its size", "program": "VASP 6.6.1, with our DFT code for the band gap and the permittivities, and pydefect 0.10.1 for the correction", "known_error": "This sort of defect wasn't checked systematically, but donors' levels deeper than 0.1 eV were 0.3 eV from measured ones on average, and anion vacancies' 0.5 eV."}, "notes": ["Charges from +2 to 0 were calculated, in a supercell of 48 atoms whose images lie 12.0 Å apart. There, at one mean-value k-point, away from Γ, VASP relaxed eight defect structures with PBEsol, and then, with r²SCAN+rVV10, the best at each charge that the defect held. A relaxation stops, often at its first step in the second functional, once it is predicted to gain under 4 meV more in the first or 8 meV in the second, and that gain is counted. One that runs out of steps may have up to 50 meV left. The size correction (after Kumagai and Oba) uses a static permittivity of 23 to 30 by axis.", "Only the nearest neighbours are listed, so longer bonds may be left out.", "The remaining notes are on the crystal's structure and ground state.", "With spin–orbit coupling a gap in r²SCAN+rVV10 is usually too narrow, so it needn't be nearer the real one than the gap without."], "caution": "Some of these results are doubtful; see the notes after them.", "values": {"host_band_gap_eV": 0.28, "stable_charges": [0], "further_charges_may_be_stable": true, "transition_levels": []}, "structure": {"cell": {"a": 4.184, "c": 24.708}, "sites": [["Sn", "3a", 0, 0, 0], ["Ge", "3a", 0, 0, 0.1752], ["Te", "3a", 0, 0, 0.5974], ["Te", "3a", 0, 0, 0.7841]], "relaxed_in": "r²SCAN+rVV10", "starting_structure": "a calculated one from the Alexandria database"}, "ground_state": {"method": "r²SCAN+rVV10", "program": "our DFT code", "energy_above_hull_meV_per_atom": 63, "magnetic_order": "none"}, "notes_on_the_results": {"notes": ["VASP then ran HSE06 on one of the defect's structures and on the perfect cell, with the atoms held. Those are the states that were stable in r²SCAN or might become so, and the hybrid hasn't tested any other charge. The valence-band top is the perfect cell's highest level, moved by r²SCAN's step from its k-point to the true top, and the gap of 0.3 eV is HSE06's by our DFT code. Spin–orbit coupling is left out, and may narrow that gap by up to a few tenths of an eV.", "The defect is neutral at every Fermi level, with no level found in the gap. No positive state was found to be stable in the gap. No negative state was found to be stable in the gap.", "Counting from the valence-band top, the study from r²SCAN+rVV10's energies, in the same gap, has no level in the gap.", "At a charge of 0, it has 4 Te at 2.93 to 3.28 Å and 2 Sn at 3.39 to 3.57 Å, where Sn had 3 Te at 2.96 Å (of which 1 Te is now 3.97 Å away), and lies 0.9 Å off the site.", "No run was made at a negative charge, since the search stops where PBEsol shows no level of the defect's own for more electrons, so such a state isn't ruled out.", "The remaining notes are on the crystal's structure and ground state.", "Another structure of this formula, one from Alexandria in space group R-3m, lies 27 meV per atom below the crystal.", "In r²SCAN+rVV10, a gap as narrow as this crystal's is often half the real one, or less."]}, "run_times": {"this_property": ["Our DFT code, r²SCAN single point, 2 runs (4 atoms): 3 s (100 k-points) and 6 s (392 k-points) on 4 vCPUs (AMD EPYC).", "Our DFT code, r²SCAN single point with band energies, 6 runs (4 atoms): from 4 s (242 k-points, bands at 9 k-points) to 9 s (242 k-points, bands at 151 k-points) on 4 vCPUs (AMD EPYC), summing to 40 s.", "Our DFT code, HSE06 single point with band energies (4 atoms, 196 k-points, bands at 7 k-points): 1.7 min on 16 vCPUs (AMD EPYC).", "Our DFT code, r²SCAN DFPT Γ-point phonons, permittivity and Born charges with their ground state (4 atoms, 242 k-points, 1,024-point k-mesh for the density and further k-points of its own for the field's response): 35 s on 16 vCPUs (AMD EPYC).", "pydefect, finite-size charge corrections, 3 runs: 2 to 3 s each on 4 vCPUs, summing to 8 s.", "Its runs, timed or not, include those on the perfect crystal, and the semilocal search for the defect's structures."]}}